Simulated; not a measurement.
{"material": "amorphous SiO₂/largely crystalline HfO₂ with an oxide layer of 75% Rb and 25% Ga", "family": "dipole layers between amorphous silica and largely crystalline hafnia", "design": {"dopant": "Ga", "codopant": "Rb", "share": 75}, "added_cations_1e14_per_cm2": {"Ga": 1.81, "Rb": 5.44}, "method": "Learned potentials made this structure. NEP89 quenched the two films, and PET-MAD relaxed them, and then, with every mass set to 25 u, melted the middle of the stack at 5000 K, held it at 3200 K for 4.5 ps, cooled it to 1400 K in 9 ps and then to 100 K, and relaxed it. r²SCAN at 500 eV (PAW, Γ point, dipole correction) then relaxed it for up to 12 steps, towards 0.12 eV/Å. Atoms tagged 0 stayed where the potentials put them, and those tagged 2 moved as one body. The undoped stacks' and crystalline oxides' values were calculated beforehand in the DFT code, with the same PAW files. A threshold shift is the vacuum step of a blank, which is the same stack with a layer of HfO₂, less this stack's.", "check_against_measurements": "This method missed its check: for six elements, differences between mean shifts were 0.32 V off, where 0.25 was allowed and predicting no change gives 0.44. That supports a large change's direction, and not its size. The other quantities are unchecked. No measured shift was compared for Ga. No measured shift was compared for Rb.", "limits": "There is no silicon channel, gate metal or fixed charge, and the layer was put at the interface by hand. The potentials have no explicit long-range electrostatics. PET-MAD's energies favour large dipoles more than r²SCAN's do, so it probably exaggerates differences between layers. The slab's free faces can set its gap. The melt's height is fixed by an assumed volume for each oxide, which the added thickness mostly repeats.", "note": "This is one small glass. Its step scatters from glass to glass by 0.6 to 1.2 V, depending on the layer, so only the mean of many is a prediction. A state's shares are as the DFT code divides it among the atoms, and another division would give other shares.", "zero_of_the_shifts": "The blank only adds HfO₂ to HfO₂, which should shift nothing, yet its vacuum step lies 0.26 ± 0.05 V from that of the stack with no layer, for an unknown cause. So the zero of these shifts is unsure by about that much, and those from the blank were mostly more negative than the measured ones.", "threshold_shift_of_all_cells_V": {"mean": -1.394, "standard_error": 0.114, "cells": 125, "mean_from_the_stack_with_no_layer": -1.127}, "r2SCAN": {"vacuum_step_hafnia_less_silica_eV": -2.187, "slab_gap_eV": 2.329, "highest_filled_state_shares": {"O": 0.95, "Si": 0.02, "Hf": 0.02, "Rb": 0.01, "Ga": 0.0}, "lowest_empty_state_shares": {"O": 0.46, "Si": 0.0, "Hf": 0.54, "Rb": 0.0, "Ga": 0.0}, "threshold_shift_V": 0.512, "largest_force_left_eV_per_angstrom": 0.117, "dopants": {"Ga": {"effective_coordination_number": 4.02, "oxygen_bond_angstrom": 1.865, "share_of_its_oxygens_on_Si": 0.25, "share_of_its_oxygens_on_Hf": 0.75}, "Rb": {"effective_coordination_number": 5.87, "oxygen_bond_angstrom": 2.957, "share_of_its_oxygens_on_Si": 0.61, "share_of_its_oxygens_on_Hf": 0.42}}, "Si_O_Si_bridges": 47, "oxygens_on_one_Si": 4, "O_O_bonds": 0}, "structure_from_the_learned_potentials": {"cell_angstrom": [10.5, 10.5, 30.0], "elements": "O O O Si O O O Si Si Si O O O O Si O O O O O O O O O O Si Si O O O Si Si O Si O O Si O O O Si Si Si O Si O O Si O O O O O O O O Si O Si O O Si Si O Si O Si Si O Si O O O Hf O O Hf O O Hf O O O Hf O O Hf Hf Hf O O Hf Hf O O O Hf Hf O O O O O O O Hf O Hf Hf Hf O O O O O O O Hf O O Hf O O Hf O Hf O O O Hf Hf O Hf O O O O O O O O Hf Hf O O Rb Rb Rb O O Rb O O Rb Ga O Ga Rb", "tags": "10011101101011011000001010011010111000100000101001110010001011000011011122122111111212222111221121222212211112121222111122112111111121211222212111111111111111", "positions_angstrom": [[8.084, 9.991, 12.256], [8.244, 7.063, 5.476], [1.873, 1.411, 7.295], [2.148, 3.073, 11.772], [3.431, 3.991, 10.662], [2.375, 6.326, 10.474], [1.326, 9.439, 7.564], [6.691, 5.966, 11.045], [10.089, 2.735, 9.949], [7.905, 9.722, 8.771], [7.336, 2.05, 12.452], [9.821, 8.393, 6.754], [7.382, 7.387, 11.584], [1.171, 2.432, 12.952], [4.308, 3.884, 6.684], [1.019, 0.129, 11.993], [5.875, 3.078, 10.389], [9.495, 9.501, 9.101], [7.973, 9.884, 5.56], [5.726, 4.216, 5.961], [7.394, 2.097, 5.828], [3.8, 10.243, 7.789], [9.61, 1.122, 13.548], [7.485, 3.846, 7.877], [7.325, 5.882, 9.551], [7.238, 3.66, 6.265], [0.405, 1.994, 7.044], [1.04, 3.125, 10.511], [7.221, 4.718, 11.957], [1.698, 5.361, 8.031], [4.062, 8.442, 12.968], [2.68, 9.256, 8.412], [3.066, 1.636, 11.546], [2.47, 0.145, 11.3], [9.311, 1.622, 10.872], [7.784, 0.582, 7.89], [1.443, 4.853, 6.5], [3.001, 4.612, 5.99], [5.156, 3.364, 13.01], [8.394, 4.509, 5.486], [8.338, 4.94, 8.735], [3.43, 1.327, 7.685], [1.965, 6.646, 8.97], [0.536, 7.417, 9.027], [6.956, 8.974, 11.626], [4.382, 4.26, 8.288], [9.264, 4.143, 9.802], [0.031, 8.687, 8.157], [7.431, 8.528, 7.733], [2.302, 9.929, 9.845], [3.381, 9.565, 12.047], [5.649, 8.894, 12.605], [0.649, 3.451, 6.408], [0.347, 5.81, 5.697], [6.932, 9.556, 10.073], [4.195, 2.248, 6.597], [9.213, 5.822, 6.012], [9.158, 5.789, 7.639], [6.332, 3.289, 11.99], [9.852, 1.128, 6.164], [3.625, 8.737, 14.497], [0.786, 0.778, 13.546], [8.248, 0.815, 6.337], [3.086, 7.684, 8.351], [8.273, 8.459, 6.317], [10.147, 2.132, 8.44], [3.445, 5.591, 11.514], [4.461, 3.301, 9.621], [3.798, 1.894, 9.157], [8.62, 1.084, 12.253], [3.617, 6.918, 12.625], [5.07, 5.876, 10.991], [9.204, 1.081, 22.248], [5.281, 9.917, 22.949], [3.542, 2.698, 20.015], [4.007, 2.775, 24.147], [5.48, 6.238, 22.636], [5.594, 9.597, 20.913], [9.722, 7.764, 21.604], [2.257, 4.242, 20.567], [4.745, 7.913, 18.491], [6.433, 2.648, 20.441], [9.097, 4.091, 19.241], [2.9, 7.8, 23.893], [6.542, 6.387, 16.326], [1.112, 4.451, 22.454], [5.374, 2.705, 22.606], [7.834, 1.038, 23.785], [0.443, 6.447, 22.436], [7.507, 6.318, 19.145], [3.157, 9.614, 19.715], [7.28, 0.606, 20.192], [2.66, 4.454, 23.756], [3.461, 9.755, 24.342], [8.95, 3.946, 21.924], [7.346, 6.856, 21.614], [0.042, 2.649, 22.713], [2.387, 0.885, 20.35], [6.08, 8.186, 23.438], [6.929, 6.025, 24.134], [3.866, 4.358, 22.111], [6.395, 4.423, 22.229], [6.316, 4.174, 18.444], [8.794, 9.559, 23.747], [1.206, 8.396, 22.984], [2.132, 5.624, 17.25], [9.866, 8.229, 18.636], [1.909, 2.11, 16.541], [7.47, 4.473, 20.202], [8.055, 7.66, 23.308], [8.856, 1.257, 19.206], [9.203, 2.708, 24.266], [3.895, 2.257, 17.008], [1.529, 2.784, 24.319], [1.631, 6.209, 24.197], [1.184, 0.792, 22.778], [1.642, 1.305, 18.583], [8.332, 8.028, 19.902], [0.628, 9.603, 14.188], [4.92, 6.104, 20.498], [10.292, 9.888, 22.185], [3.934, 7.828, 22.235], [8.392, 9.662, 21.114], [4.966, 2.699, 18.582], [6.218, 0.095, 24.524], [5.775, 6.178, 17.982], [7.211, 9.345, 18.858], [1.874, 4.05, 16.071], [2.103, 7.278, 18.694], [3.552, 7.471, 20.184], [10.278, 2.553, 18.875], [1.37, 4.421, 18.82], [7.966, 4.351, 23.632], [0.765, 10.092, 20.428], [6.497, 0.976, 22.22], [2.019, 6.254, 21.027], [3.976, 5.245, 17.693], [6.728, 2.79, 24.115], [9.359, 6.084, 23.644], [3.884, 0.978, 22.271], [4.085, 6.066, 24.155], [1.186, 9.028, 18.605], [2.76, 1.174, 23.917], [1.001, 2.558, 20.797], [10.402, 2.401, 16.954], [0.035, 8.055, 11.876], [0.039, 4.5, 13.996], [9.039, 10.352, 16.273], [2.438, 4.624, 12.532], [1.798, 1.152, 14.855], [4.497, 5.2, 14.736], [5.63, 0.824, 18.75], [1.586, 9.676, 16.853], [4.723, 1.026, 14.227], [5.303, 9.525, 19.066], [1.604, 6.971, 15.868], [1.873, 8.741, 15.252], [9.097, 5.773, 16.934]]}, "structure_after_r2SCAN": {"cell_angstrom": [10.5, 10.5, 30.0], "elements": "O O O Si O O O Si Si Si O O O O Si O O O O O O O O O O Si Si O O O Si Si O Si O O Si O O O Si Si Si O Si O O Si O O O O O O O O Si O Si O O Si Si O Si O Si Si O Si O O O Hf O O Hf O O Hf O O O Hf O O Hf Hf Hf O O Hf Hf O O O Hf Hf O O O O O O O Hf O Hf Hf Hf O O O O O O O Hf O O Hf O O Hf O Hf O O O Hf Hf O Hf O O O O O O O O Hf Hf O O Rb Rb Rb O O Rb O O Rb Ga O Ga Rb", "tags": "10011101101011011000001010011010111000100000101001110010001011000011011122122111111212222111221121222212211112121222111122112111111121211222212111111111111111", "positions_angstrom": [[8.048, 10.066, 12.263], [8.244, 7.063, 5.476], [1.873, 1.411, 7.295], [2.16, 3.142, 11.726], [3.419, 4.014, 10.649], [2.377, 6.356, 10.481], [1.326, 9.439, 7.564], [6.675, 6.018, 11.028], [10.089, 2.757, 9.936], [7.905, 9.722, 8.771], [7.28, 2.107, 12.454], [9.821, 8.393, 6.754], [7.324, 7.446, 11.594], [1.144, 2.557, 12.901], [4.308, 3.884, 6.684], [0.954, 0.264, 11.95], [5.862, 3.109, 10.389], [9.495, 9.501, 9.101], [7.973, 9.884, 5.56], [5.726, 4.216, 5.961], [7.394, 2.097, 5.828], [3.8, 10.243, 7.789], [9.567, 1.262, 13.529], [7.485, 3.846, 7.877], [7.331, 5.905, 9.549], [7.238, 3.66, 6.265], [0.405, 1.994, 7.044], [1.052, 3.147, 10.465], [7.207, 4.773, 11.944], [1.698, 5.361, 8.031], [4.027, 8.509, 12.993], [2.68, 9.256, 8.412], [3.058, 1.671, 11.561], [2.42, 0.196, 11.293], [9.267, 1.679, 10.86], [7.784, 0.582, 7.89], [1.443, 4.853, 6.5], [3.001, 4.612, 5.99], [5.124, 3.47, 12.99], [8.394, 4.509, 5.486], [8.338, 4.94, 8.735], [3.43, 1.327, 7.685], [1.965, 6.646, 8.97], [0.536, 7.417, 9.027], [6.921, 9.04, 11.627], [4.382, 4.26, 8.288], [9.273, 4.169, 9.804], [0.031, 8.687, 8.157], [7.431, 8.528, 7.733], [2.297, 9.945, 9.848], [3.237, 9.585, 12.106], [5.589, 9.008, 12.576], [0.649, 3.451, 6.408], [0.347, 5.81, 5.697], [6.927, 9.595, 10.071], [4.195, 2.248, 6.597], [9.213, 5.822, 6.012], [9.158, 5.789, 7.639], [6.307, 3.358, 11.979], [9.852, 1.128, 6.164], [3.622, 8.833, 14.533], [0.751, 0.961, 13.512], [8.248, 0.815, 6.337], [3.086, 7.684, 8.351], [8.273, 8.459, 6.317], [10.147, 2.132, 8.44], [3.453, 5.644, 11.524], [4.449, 3.308, 9.616], [3.798, 1.894, 9.157], [8.575, 1.162, 12.241], [3.627, 6.971, 12.65], [5.056, 5.922, 10.977], [9.208, 1.556, 22.204], [5.285, 10.393, 22.904], [3.518, 3.162, 19.946], [4.011, 3.25, 24.102], [5.484, 6.713, 22.592], [5.583, 10.058, 20.859], [9.727, 8.245, 21.56], [2.266, 4.714, 20.528], [4.785, 8.372, 18.452], [6.402, 3.13, 20.403], [9.081, 4.574, 19.176], [2.904, 8.276, 23.848], [6.496, 6.794, 16.232], [1.116, 4.926, 22.409], [5.378, 3.18, 22.562], [7.838, 1.513, 23.74], [0.447, 6.922, 22.392], [7.479, 6.803, 19.08], [3.12, 10.052, 19.687], [7.283, 1.095, 20.155], [2.664, 4.929, 23.711], [3.465, 10.231, 24.297], [8.962, 4.421, 21.884], [7.355, 7.323, 21.57], [0.046, 3.124, 22.668], [2.373, 1.342, 20.298], [6.084, 8.662, 23.393], [6.933, 6.501, 24.089], [3.87, 4.833, 22.066], [6.399, 4.899, 22.185], [6.329, 4.626, 18.381], [8.798, 10.034, 23.702], [1.21, 8.871, 22.939], [2.119, 5.984, 17.228], [9.871, 8.652, 18.633], [1.909, 2.474, 16.494], [7.456, 4.948, 20.133], [8.059, 8.135, 23.263], [8.857, 1.758, 19.189], [9.207, 3.183, 24.221], [3.912, 2.657, 16.942], [1.533, 3.259, 24.274], [1.635, 6.685, 24.153], [1.188, 1.267, 22.733], [1.64, 1.739, 18.521], [8.321, 8.499, 19.871], [0.646, 9.82, 14.165], [4.923, 6.552, 20.453], [10.296, 10.363, 22.14], [3.938, 8.303, 22.19], [8.369, 10.134, 21.088], [4.946, 3.174, 18.514], [6.222, 0.57, 24.479], [5.77, 6.616, 17.904], [7.24, 9.847, 18.812], [1.93, 4.415, 16.037], [2.147, 7.686, 18.655], [3.581, 7.935, 20.142], [10.283, 3.04, 18.83], [1.323, 4.873, 18.803], [7.97, 4.827, 23.587], [0.733, 10.585, 20.379], [6.501, 1.452, 22.175], [2.033, 6.728, 21.008], [3.966, 5.626, 17.718], [6.732, 3.266, 24.07], [9.363, 6.559, 23.599], [3.888, 1.454, 22.226], [4.089, 6.541, 24.111], [1.203, 9.422, 18.597], [2.764, 1.65, 23.872], [1.001, 3.026, 20.751], [10.413, 2.861, 16.914], [0.068, 8.157, 11.87], [0.047, 4.675, 13.954], [9.082, 10.758, 16.254], [2.456, 4.675, 12.521], [1.689, 1.416, 14.885], [4.534, 5.275, 14.758], [5.607, 1.301, 18.725], [1.596, 9.988, 16.832], [4.627, 1.144, 14.159], [5.342, 9.99, 19.003], [1.446, 7.28, 15.88], [1.861, 8.996, 15.258], [9.098, 6.32, 16.824]]}, "run_times": ["melt and quench of 2 cells with the learned potential PET-MAD, 64 runs (158 atoms): 2,617 to 5,335 s each on 4 vCPUs (AMD EPYC, Intel Xeon).", "r²SCAN relaxation, 125 runs (158 atoms): 124 to 1,173 s each on 16 vCPUs (AMD EPYC, Intel Xeon).", "HSE06 single point, 4 runs (158 atoms): 615 to 832 s each on 16 vCPUs (Intel Xeon)."]}